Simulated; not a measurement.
{"formula": "LaScRh2Ga2", "space_group": "P-3m1", "property": "surface energy and work function", "of": {"face": "(0 0 0 1)", "termination": "half a plane of La, with Ga at 2.03 Å beneath it as cut"}, "method": {"name": "r²SCAN on a slab", "program": "dft", "known_error": "In our r²SCAN tests, work functions were 0.2 eV too low on average and up to 0.7 (37 faces of 16 crystals), and five elements' mean surface energies within 21% of measurement; compounds' are untested."}, "notes": ["The surface stress is rough: in our test on one face of a metal, it went from 0.8 to 1.9 N/m with the mesh and the thickness.", "The cut leaves half of one plane on each side, and a face that ends in a whole plane can have very different values.", "The cut breaks 18.2 La–Ga (3.23 Å), 18.2 La–Rh (3.60 Å) and 6.1 La–Sc (3.59 Å) bonds per nm², for the two new faces together.", "The slab is bare and stoichiometric. A learned potential (PET-OMat) chose its cut and starting positions, from which r²SCAN relaxed it. A reconstruction may have been missed, and no other thickness was tried."], "values": {"surface_energy_J_per_m2": 1.32, "work_function_eV": 1.81, "tensile_surface_stress_averaged_over_directions_N_per_m": -0.1, "outer_atoms_move_out_from_slab_middle_A": {"La": -0.45}}, "structure": {"cell": {"a": 4.358, "c": 7.19}, "sites": [["La", "1a", 0, 0, 0], ["Sc", "1b", 0, 0, 0.5], ["Rh", "2d", "1/3", "2/3", 0.3588], ["Ga", "2d", "1/3", "2/3", 0.718]], "relaxed_in": "r²SCAN", "starting_structure": "a calculated one from the Alexandria database", "slab": {"atoms": 24, "thickness_A": 14.4, "surface_cell": {"a": 4.36, "b": 7.55, "gamma": 90.0}}}, "ground_state": {"method": "r²SCAN", "program": "dft", "energy_above_hull_meV_per_atom": 33, "magnetic_order": "none"}, "notes_on_the_results": {"notes": ["Another cut of this face gives 1.32 J/m², as the mean of its two sides."]}, "run_times": {"this_property": ["The learned potential PET-OMat, first guess at the structure, which DFT may not use (6 atoms): 7 s on 4 vCPUs (AMD EPYC).", "The learned potential PET-OMat, screening and relaxations of candidate slabs, 3 runs (at most 112 atoms): from 31 s (1 face) to 3.2 min (13 faces) on 16 vCPUs (AMD EPYC), summing to 4.2 min.", "r²SCAN relaxation in a fixed cell, 6 runs (cell with vacuum): from 11 s (12 atoms, 81 k-points, 5 steps) to 1.8 min (24 atoms, 54 k-points, 5 steps) on 16 vCPUs, summing to 5.8 min.", "r²SCAN single point, 8 runs: from 20 s (12 atoms, 1,040 k-points) to 1.9 min (48 atoms, 56 k-points, cell with vacuum) on 16 vCPUs, summing to 8.1 min.", "r²SCAN single point, 4 runs: from 17 s (6 atoms, 1,690 k-points) to 72 s (6 atoms, 1,950 k-points) on 4 vCPUs (AMD EPYC), summing to 2.7 min.", "Together these used 5.0 vCPU-hours.", "These runs were for 6 cuts of its faces together."]}}